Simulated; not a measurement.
{"formula": "Sc3Ir4Ga", "space_group": "Pmmm", "property": "Mössbauer parameters", "of": {"nucleus": "193Ir"}, "method": {"name": "r²SCAN", "program": "dft", "known_error": "These runs use's own PAW data, which differ from the ground state's."}, "notes": ["Spin–orbit coupling is left out, which can move the gradients at and beside Ir. In our tests it moved some heavy elements' by next to nothing, and Bi's in Bi₂Se₃ by over half.", "Where the asymmetry is near 1, the signs and Vzz's axis say little."], "structure": {"cell": {"a": 3.222, "b": 4.429, "c": 8.858}, "sites": [["Sc", "1a", 0, 0, 0], ["Sc", "2r", 0, 0.5, 0.2573], ["Ir", "1f", 0.5, 0.5, 0], ["Ir", "1h", 0.5, 0.5, 0.5], ["Ir", "2s", 0.5, 0, 0.2595], ["Ga", "1c", 0, 0, 0.5]], "relaxed_in": "r²SCAN", "starting_structure": "a calculated one from the Alexandria database"}, "values": {"sites": {"Ir1": {"isomer_shift_mm_per_s": 1.13, "quadrupole_splitting_mm_per_s": 0.79, "Vzz_1e21_V_per_m2": 4.85, "asymmetry": 0.55, "Vzz_axis": "along a"}, "Ir2": {"isomer_shift_mm_per_s": -0.26, "quadrupole_splitting_mm_per_s": 2.07, "Vzz_1e21_V_per_m2": 12.0, "asymmetry": 0.88, "Vzz_axis": "along a"}, "Ir3": {"isomer_shift_mm_per_s": 0.37, "quadrupole_splitting_mm_per_s": 1.47, "Vzz_1e21_V_per_m2": 8.45, "asymmetry": 0.9, "Vzz_axis": "along a"}}, "mean_isomer_shift_mm_per_s": 0.4}, "ground_state": {"method": "r²SCAN", "program": "dft", "energy_above_hull_meV_per_atom": 26, "magnetic_order": "none"}, "notes_on_the_results": {"notes": ["The parameters are for atoms at rest. Velocities are for the γ ray of 73 keV. The splitting has the sign of eQVzz, for the ground level's tabulated quadrupole moment Q of +751 mb (Stone, IAEA, INDC(NDS)-0833, 2021). A site's number counts its element's sites in the structure's order.", "By Löwdin's projections in the DFT code, Ir1's d orbitals hold 8.09 electrons, and dxy + dx²−y² − (dxz + dyz)/2 − dz² is −0.03, with z along the axis of Vzz; Ir2's d orbitals hold 8.13 electrons, and dxy + dx²−y² − (dxz + dyz)/2 − dz² is −0.04, with z along the axis of Vzz; Ir3's d orbitals hold 8.11 electrons, and dxy + dx²−y² − (dxz + dyz)/2 − dz² is −0.01, with z along the axis of Vzz. These counts move charge from anions to cations, so they compare only between sites with like neighbours, and to about 0.03 electron. A positive imbalance makes Vzz more positive, but uneven p orbitals, which aren't counted, often outweigh it.", "The isomer shift is against Ir metal, from the density at the nucleus by a straight line that is fitted to the measured shifts of 7 sites. So few sites make the known error itself unsure, and five of them are complex ions, which we calculated in salts of our own choice.", "The remaining notes are on the crystal's structure and ground state.", "Another structure of this formula, one built by analogy with a form of Sc₃Rh₄Ga, in space group R-3m, lies 11 meV per atom below the crystal."]}, "run_times": {"this_property": ["r²SCAN single point with electric field gradients (8 atoms, 3,136 k-points): 3.0 min on 4 vCPUs (Intel Xeon).", "r²SCAN single point with electric field gradients on a coarser k-mesh as a check (8 atoms, 1,400 k-points): 63 s on 4 vCPUs (Intel Xeon).", "r²SCAN single point (8 atoms, 704 k-points): 36 s on 4 vCPUs (AMD EPYC).", "Together these used 19 vCPU-minutes."]}}